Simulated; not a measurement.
{"formula": "Ca3Zn2Ge2", "space_group": "C2/m", "property": "optical response and colour of a metal", "method": {"name": "r²SCAN", "program": "dft", "known_error": "In our tests on 21 metals, its reflectance near 633 nm missed the measured one by 4 percentage points in the median, but by 19 to 28 in copper, TiN and AuAl₂, and in an earlier test by 38 in VN."}, "notes": ["The spectrum is that of independent particles, without local fields or spin–orbit coupling. The free electrons' damping isn't calculated, but taken as 0.1 eV. The transitions between bands are smeared by 0.1 eV, and their lifetimes, which would smooth peaks and dips, are left out.", "A reflectance is a flat surface's at normal incidence, and the colour is that of its mirror reflection in daylight. They and ε are means over polarisations. The film is free-standing and has that mean ε, and the sunlight is AM1.5G. The sphere is far smaller than the wavelength, and a value for a range is a mean over photon energy.", "The lowest plasmon is taken as the first energy at which ε₁ rises through zero with an ε₂ under 2, or under 5 if that zero is sharp. The strongest peak of energy loss can lie far higher. Over 8 eV ε₁ often grazes zero, so the plasmon can be many eV wide, and another zero could have counted. Its energy hasn't been tested against measurement."], "structure": {"cell": {"a": 10.743, "b": 4.52, "c": 7.085, "beta": 108.78}, "sites": [["Ca", "2a", 0, 0, 0], ["Ca", "4i", 0.166, 0, 0.6197], ["Zn", "4i", 0.3085, 0, 0.063], ["Ge", "4i", 0.4673, 0, 0.6699]], "relaxed_in": "r²SCAN", "starting_structure": "a calculated one from the Alexandria database"}, "values": {"unscreened_plasma_energy_of_free_electrons_eV": 3.46, "least_unscreened_plasma_energy_over_polarisations_eV": 1.96, "polarisation_of_plasmon_and_onset": "in the direction in which the crystal conducts best", "lowest_plasmon_eV": 12.71, "interband_onset_eV": null, "reflectance_percent": {"450 nm": 49, "550 nm": 52, "633 nm": 50, "650 nm": 48}, "permittivity_at_633_nm": {"ε1": 6.5, "ε2": 20}, "interband_ε2": {"0.5 eV": 16, "0.75 eV": 11, "1 eV": 13, "1.25 eV": 12, "1.5 eV": 11, "2 eV": 20, "3 eV": 9.4, "5 eV": 5.3}, "colour_CIELAB": {"L*": 77, "a*": -2, "b*": 3, "C*": 3}, "sunlight_absorbed_by_an_opaque_piece_percent": 51, "daylight_through_a_10_nm_film_percent": 25, "width_of_hyperbolic_range_eV": 0.07, "absorption_of_a_small_sphere_in_water_um2_per_um3": {"400 to 700 nm": 17, "700 to 1350 nm": 7.0}, "mean_interband_ε2_from_800_to_2500_nm": 12}, "ground_state": {"method": "r²SCAN", "program": "dft", "energy_above_hull_meV_per_atom": 65, "magnetic_order": "none"}, "notes_on_the_results": {"notes": ["The free electrons' plasma energy is 3.46 eV (4.4 at 25° from c, 3.6 along b and 2.0 at 44° from a). The plasmon is given for light polarised in the direction in which the crystal conducts best. That polarisation's ε₁ first rises through zero at 1.35 eV, but with an ε₂ of 16 that is too damped to count as a plasmon. The lowest zero that is sharp, or has little loss, is the plasmon at 12.71 eV.", "Up to 8 eV, the mean ε₂ of the transitions between bands has local peaks of 20 at 2.0 eV and 11 at 3.8 eV. For light polarised in the direction in which the crystal conducts best, the ε₂ of the transitions between bands is already over 1 at 0.3 eV, the lowest energy that is looked at, so no onset is given. A clear window, in which it stays under 1 just above the plasmon, is looked for only where the plasmon lies under 5 eV.", "At 633 nm, by axis, ε is −2.6 + 24i at 16° from c, 8.0 + 11i along b and 14 + 25i at 34° from a. Depending on the polarisation, the reflectance runs from 39 to 58%, a contrast of 19 points.", "The absorption of a small sphere of it in water has no strong, clear peak between 0.5 and 5 eV, but rises to 90 μm² per μm³ by 5 eV. The sphere's plasmon needs ε₁ near −3.5 and a small ε₂.", "From 0.72 eV to 0.79 eV the crystal is hyperbolic: ε₁ is negative for one polarisation and positive for another, and in both larger in size than ε₂. The loss matters least at 0.77 eV, where ε is −13 + 12i along b and 14 + 13i at 52° from a. Its lower end is set by the positive ε₁, and just beyond it ε is 12 + 12i at 51° from a. Its upper end is set by the negative ε₁, and just beyond it ε is −11 + 11i along b."]}, "run_times": {"this_property": ["r²SCAN single point with independent-particle optics (7 atoms, 400 k-points, 200-point k-mesh for the optics, 103 bands, k·p interpolation between the k-points): 68 s on 4 vCPUs (AMD EPYC)."]}}